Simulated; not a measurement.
{"formula": "ZnV2O6", "space_group": "C2/m", "property": "surface energy and band edges", "of": {"face": "(1 0 0)", "termination": "half a plane of Zn, with O at 0.33 Å beneath it as cut"}, "method": {"name": "r²SCAN on a slab, with HSE06 for the band edges that are marked so", "program": "dft", "known_error": "In our tests on ten faces, ionisation energies were on average 0.4 eV off in HSE06 and 0.8 in r²SCAN, and up to 1.1 and 1.7 too low (MgO), and seven faces' affinities 0.3 and 0.4 eV off on average, and up to 0.9 and 1.2; the surface energy is untested."}, "notes": ["The cut leaves half of one plane on each side, and a face that ends in a whole plane can have very different values.", "The cut breaks 13.0 Zn–O (1.96 to 2.21 Å) bonds per nm², for the two new faces together.", "The slab is bare and stoichiometric. A learned potential (PET-OMat) chose its cut and starting positions, from which r²SCAN relaxed it, with its middle held. A reconstruction may have been missed.", "The remaining notes are on the crystal's structure and ground state.", "A measured crystal that otherwise matches it is reported with a distortion to a lower symmetry, which the calculated one lacks.", "In our tests on thirteen oxides of pentavalent V, the gap in r²SCAN was from 13% narrower than the measured one to 30% wider, and more often wider."], "values": {"surface_energy_J_per_m2": 0.67, "ionisation_energy_eV": 7.67, "electron_affinity_eV": 5.05, "ionisation_energy_hse06_eV": 8.41, "electron_affinity_hse06_eV": 4.59, "gap_at_face_eV": 2.62, "tensile_surface_stress_averaged_over_directions_N_per_m": -2.2, "outer_atoms_move_out_from_slab_middle_A": {"Zn": -0.79}}, "structure": {"cell": {"a": 9.265, "b": 3.477, "c": 6.633, "beta": 110.34}, "sites": [["Zn", "2a", 0, 0, 0], ["V", "4i", 0.1958, 0, 0.6607], ["O", "4i", 0.0379, 0, 0.7276], ["O", "4i", 0.3059, 0, 0.4325], ["O", "4i", 0.3458, 0, 0.8888]], "relaxed_in": "r²SCAN", "starting_structure": "a measured one from the Crystallography Open Database", "slab": {"atoms": 90, "thickness_A": 21.7, "surface_cell": {"a": 6.63, "b": 6.95, "gamma": 90.0}}}, "ground_state": {"method": "r²SCAN", "program": "dft", "energy_above_hull_meV_per_atom": 4, "magnetic_order": "none"}, "notes_on_the_results": {"notes": ["The remaining notes are on the crystal's structure and ground state.", "The crystal's relaxation began in space group C2 with 9 atoms in the primitive cell, and ended within 0.03 Å of the higher symmetry of space group C2/m."]}, "run_times": {"this_property": ["The learned potential PET-OMat, first guess at the structure, which DFT may not use (9 atoms): 10 s on 4 vCPUs (AMD EPYC).", "The learned potential PET-OMat, screening and relaxations of candidate slabs, 3 runs (at most 128 atoms): from 1.7 min (1 face) to 9.8 min (13 faces) on 16 vCPUs (AMD EPYC), summing to 14 min.", "r²SCAN relaxation in a fixed cell, 6 runs (cell with vacuum): from 18 s (36 atoms, 10 k-points, 8 steps) to 53 s (90 atoms, 10 k-points, 6 steps) on 16 vCPUs (AMD EPYC), summing to 3.3 min.", "r²SCAN single point, 7 runs (cell with vacuum): from 11 s (54 atoms, 4 k-points) to 37 s (90 atoms, 12 k-points) on 16 vCPUs (AMD EPYC), summing to 2.5 min.", "r²SCAN single point, 5 runs: from 11 s (18 atoms, 72 k-points) to 26 s (54 atoms, 4 k-points, cell with vacuum) on 4 vCPUs (AMD EPYC), summing to 89 s.", "r²SCAN single point with band energies, 3 runs (cell with vacuum): from 29 s (54 atoms, 18 k-points, bands at 25 k-points) to 70 s (90 atoms, 12 k-points, bands at 23 k-points) on 16 vCPUs (AMD EPYC), summing to 2.6 min.", "r²SCAN single point with band energies, 2 runs (9 atoms, bands at 1 k-point): 7 s (108 k-points) and 7 s (72 k-points) on 4 vCPUs (AMD EPYC).", "HSE06 single point with band energies (9 atoms, 108 k-points, bands at 5 k-points): 16 s on 16 vCPUs (Intel Xeon).", "HSE06 single point, 3 runs (cell with vacuum): from 5.9 min (36 atoms, 8 k-points) to 14 min (54 atoms, 4 k-points) on 16 vCPUs (AMD EPYC), summing to 29 min.", "Together these used 14 vCPU-hours.", "These runs were for 3 cuts of its faces together."]}}